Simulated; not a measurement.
{"formula": "C16H16O3", "space_group": "P-1", "property": "band gap", "method": {"name": "HSE06, without phonons or spin–orbit coupling, but for the values that name the coupling", "program": "dft", "known_error": "In our tests on crystals of molecules or rare-gas atoms, HSE06's gap was 2 to 4.6 eV narrower than our G₀W₀'s and 3.8 narrower than one measured band gap, though 0.3 above one edge of absorption."}, "notes": ["HSE06's band edges were sought on its k-mesh, at points where the ground state's bands lie at or near their edges, and where its own levels pointed to a narrower gap. So a place that symmetry doesn't fix is usually taken from those bands, and is only rough.", "Coordinates of k are in the reciprocal axes of the conventional cell."], "structure": {"cell": {"a": 7.57, "b": 7.759, "c": 11.144, "alpha": 101.69, "beta": 97.16, "gamma": 95.8}, "sites": [["C", "2i", -0.0271, 0.2291, 0.4393], ["C", "2i", -0.0127, 0.3391, 0.3471], ["C", "2i", 0.0377, 0.4156, 0.2708], ["C", "2i", 0.0871, 0.1418, 0.8172], ["C", "2i", 0.1425, 0.4744, 0.1806], ["C", "2i", 0.1308, 0.133, 0.4375], ["C", "2i", 0.2136, 0.2027, 0.0301], ["C", "2i", 0.2526, 0.324, 0.1443], ["C", "2i", 0.2692, 0.0344, 0.0158], ["C", "2i", 0.2679, 0.0756, 0.4134], ["C", "2i", 0.3367, 0.6881, 1], ["C", "2i", 0.3508, 0.981, 0.1193], ["C", "2i", 0.3581, 0.2736, 0.24], ["C", "2i", 0.3962, 0.1002, 0.2343], ["C", "2i", 0.4299, 0.0417, 0.3564], ["C", "2i", 0.4509, 0.4712, 0.6547], ["H", "2i", -0.0293, 0.3117, 0.5312], ["H", "2i", 0.0139, 0.2112, 0.7557], ["H", "2i", 0.0061, 0.0173, 0.8179], ["H", "2i", 0.0579, 0.4961, 0.0999], ["H", "2i", 0.151, 0.8641, 0.5824], ["H", "2i", 0.2148, 0.1152, 0.7853], ["H", "2i", 0.1921, 0.6774, 0.9709], ["H", "2i", 0.2253, 0.6013, 0.2228], ["H", "2i", 0.2419, 0.9434, 0.9267], ["H", "2i", 0.3292, 0.53, 0.6739], ["H", "2i", 0.3714, 0.5615, 0.0166], ["H", "2i", 0.4085, 0.7261, 0.9283], ["H", "2i", 0.4252, 0.3821, 0.5638], ["H", "2i", 0.4518, 0.9025, 0.341], ["H", "2i", 0.4518, 0.8808, 0.5827], ["H", "2i", 0.4902, 0.3991, 0.7266], ["O", "2i", 0.1182, 0.2579, 0.9366], ["O", "2i", 0.3892, 0.8128, 0.1153], ["O", "2i", 0.4079, 0.3934, 0.3506]], "relaxed_in": "r²SCAN+rVV10", "starting_structure": "a measured one from the Crystallography Open Database"}, "values": {"band_gap_eV": 4.49, "gap_type": "indirect, but nearly direct", "valence_top_at": "zone-boundary point k = (0, 0.5, 0)", "conduction_bottom_at": "near k = (−0.36, 0.19, 0.24)", "least_direct_gap_eV": 4.52, "least_direct_gap_at": "near k = (−0.42, 0.5, 0.14)", "band_gap_with_spin_orbit_eV": 4.49}, "ground_state": {"method": "r²SCAN+rVV10", "program": "dft", "energy_above_hull_meV_per_atom": 347, "band_gap_eV": 3.6, "magnetic_order": "none"}, "notes_on_the_results": {"notes": ["Spin–orbit coupling doesn't change the gap in r²SCAN on this structure, and so is taken not to change HSE06's.", "The remaining notes are on the crystal's structure and ground state.", "Its volume ends 7% smaller than in the measured structure from which it began. The calculation leaves out thermal and zero-point expansion."]}, "run_times": {"this_property": ["HSE06 single point with band energies (70 atoms, 12 k-points, bands at 8 k-points): 36 s on 32 vCPUs (Intel Xeon).", "r²SCAN single point, 2 runs (70 atoms): 21 s (18 k-points) and 33 s (72 k-points) on 16 vCPUs (Intel Xeon).", "r²SCAN single point with band energies, 2 runs (70 atoms, 18 k-points): 30 s (bands at 81 k-points) and 40 s (bands at 45 k-points) on 16 vCPUs (Intel Xeon).", "r²SCAN+SOC single point with band energies (70 atoms, 18 k-points, with a search for the band edges over many further k-points): 43 s on 16 vCPUs (Intel Xeon).", "Together these used 64 vCPU-minutes.", "Of these, the runs added for a study of the band edges with spin–orbit coupling (methods run: r²SCAN, r²SCAN+SOC) used 45 vCPU-minutes.", "A calculation may also rest on runs that weren't added for it."]}}